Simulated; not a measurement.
{"formula": "SrZrO3", "space_group": "I4/mcm", "property": "dielectric response", "method": {"name": "r²SCAN perturbation theory, at 0 K", "program": "dft", "known_error": "In our tests against measurements, in r²SCAN, electronic permittivities under 5, in transition metals' compounds, were typically 10% off (4 crystals)."}, "notes": ["The indices and the reflectance, at normal incidence, hold well below the gap and above the vibrations, and the polarisability is by Clausius and Mossotti's relation. A single permittivity is a mean over directions, and the single index and the reflectance follow from the mean electronic permittivity. The principal indices are listed lowest first, and the birefringence is their spread.", "Tensors have x along a and y in the plane of a and b, and a Born tensor is that of the atom at its site's listed position, with a row for each direction of the field. An element's sites are numbered in the structure's order.", "The listed frequencies are harmonic, at Γ and transverse, with each degenerate set given once, and a negative one is imaginary. Stability away from Γ wasn't calculated.", "The remaining notes are on the crystal's structure and ground state.", "A real form can lie above another if it is made at high pressure or temperature. DFT can also misrank two forms, as r²SCAN puts rutile above anatase, and hcp Co above bcc.", "The gap in r²SCAN is typically 20 to 30% too narrow, by our tests."], "values": {"static_permittivity": null, "electronic_permittivity": 4.25, "ionic_permittivity": null, "refractive_index": 2.06, "principal_refractive_indices": [2.052, 2.052, 2.079], "birefringence": 0.027, "reflectance_below_the_gap": 0.12, "electronic_polarisability_Å3_per_formula_unit": 8.64, "static_permittivity_tensor": null, "electronic_permittivity_tensor": [[4.21, 0, 0], [0, 4.21, 0], [0, 0, 4.32]], "born_charges_e": [{"site": "Sr", "mean": 2.49, "tensor": [[2.39, 0, 0], [0, 2.39, 0], [0, 0, 2.69]]}, {"site": "Zr", "mean": 5.86, "tensor": [[5.83, -0.43, 0], [0.43, 5.83, 0], [0, 0, 5.9]]}, {"site": "O1", "mean": -2.77, "tensor": [[-1.8, 0, 0], [0, -1.8, 0], [0, 0, -4.7]]}, {"site": "O2", "mean": -2.79, "tensor": [[-3.21, 1.34, 0], [1.34, -3.21, 0], [0, 0, -1.94]]}], "infrared_active_frequencies_cm-1": [99, 156, 199, 221, 228, 321, 504, 536], "permittivity_that_each_adds": null, "other_optical_frequencies_cm-1": [-84, 130, 138, 251, 262, 315, 382, 411, 555, 563, 808], "highest_polar_longitudinal_frequency_cm-1": 742}, "structure": {"cell": {"a": 5.771, "c": 8.358}, "sites": [["Sr", "4b", 0, 0.5, 0.25], ["Zr", "4c", 0, 0, 0], ["O", "4a", 0, 0, 0.25], ["O", "8h", 0.192, 0.692, 0]], "relaxed_in": "r²SCAN", "starting_structure": "a calculated one from the Materials Project"}, "ground_state": {"method": "r²SCAN", "program": "dft", "energy_above_hull_meV_per_atom": 10, "magnetic_order": "none"}, "notes_on_the_results": {"notes": ["The static permittivity is too unsure to count as a result. A vibration at Γ is imaginary, at 84i cm⁻¹, so in r²SCAN the crystal would distort, unless zero-point motion or heat holds it. The ions' response holds only at a minimum. Moving the atoms along the vibration at 84i cm⁻¹ would lower the space group to C2/c or C2/m, or further, depending on how its components are combined. As calculated, the static permittivity would be 52.3 in the plane of a and b and 30.4 along c, with a mean of 45.0.", "The lowest optical vibration's kinetic energy is 87% O and 13% Sr, and the highest one's 100% O.", "By site, the lowest vibration's kinetic energy is 52% O1, 35% O2 and 13% Sr.", "The structure's symmetry forbids piezoelectricity.", "The remaining notes are on the crystal's structure and ground state.", "The crystal lies 10 meV per atom above another structure of this formula, a measured one (COD 1528398) in space group Pnma."]}, "run_times": {"this_property": ["r²SCAN DFPT Γ-point phonons, permittivity and Born charges with their ground state (10 atoms, 75 k-points, 144-point k-mesh for the field's response in a reduced basis): 2.2 min on 16 vCPUs (Intel Xeon)."]}}